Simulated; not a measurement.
{"formula": "HfPt6Zn", "space_group": "P4/mmm", "property": "orbital make-up of the electronic states", "method": {"name": "r²SCAN, with Löwdin's projections of the states", "program": "our DFT code", "known_error": "In our tests on 61 crystals, our DFT code and VASP agreed within 0.05 eV on a centre and 1 point on a share nine times in ten, but another choice of orbitals often changes a share by 10 to 60% of itself, and typically moves a centre by 0.1 eV, or by 0.3 for an early metal's d and 0.7 for a metal's p."}, "notes": ["Our DFT code projects the states on free atoms' orbitals, made orthogonal by Löwdin's method, and our own script averages over energy, so counts and shares are approximate.", "A shell's centre is the mean energy of the middle 80% of its filled states, over all its element's atoms, and its marks are the means around their 10% and 90% points. Its count includes its share of the bonds, so a formally empty shell has one too.", "In our tests against measurement (in arXiv:1505.05245 and arXiv:2007.11150), r²SCAN put the d states of Zn and Cd 1.6 to 3.2 eV too high.", "Energies are from the Fermi level, and states are counted down to −12 eV, or −17 for Hf 5d and Zn 3d. A shell may have gaps between its marks, so its centre is a mean and needn't be a level. Weight in a distant band can pull a mark far out, and the centre too.", "Densities of states are of both spins, and are converged to about 5%, except beside narrow peaks and in dips. Those at the Fermi level are averaged over about 0.1 eV, so beside a steep edge they take in its tail.", "The rest of the states lies in shells that aren't named, such as most elements' outer s, or in no orbital, as between the atoms. Most metals' empty p shells aren't projected on, so their neighbours' counts and shares take in part of that weight.", "These states are calculated without spin–orbit coupling, which would split Hf 5d and Pt 5d."], "values": {"filled_shells": {"Hf 5d": {"electrons_per_atom": 3.0, "centre_eV": -3.75, "lower_mark_eV": -6.4, "upper_mark_eV": -0.9}, "Pt 5d": {"electrons_per_atom": 9.0, "centre_eV": -3.45, "lower_mark_eV": -5.9, "upper_mark_eV": -1.1}, "Zn 3d": {"electrons_per_atom": 10.0, "centre_eV": -7.08, "lower_mark_eV": -7.4, "upper_mark_eV": -5.8}}, "states_at_the_fermi_level_per_eV_per_atom": 0.65, "mean_states_per_eV_per_atom_in_ranges_from_the_fermi_level": {"−1.5 to 0 eV": 0.81, "−0.3 to 0 eV": 0.71, "0 to 0.3 eV": 0.49, "0 to 1.5 eV": 0.2}, "shares_at_the_fermi_level_percent": {"Pt 5d": 89, "Hf 5d": 3, "the rest": 8}, "states_at_the_fermi_level_per_eV_per_atom_of_its_element": {"Hf 5d": 0.15, "Pt 5d": 0.78, "Zn 3d": 0.007}}, "structure": {"cell": {"a": 3.971, "c": 7.824}, "sites": [["Hf", "1a", 0, 0, 0], ["Pt", "1c", 0.5, 0.5, 0], ["Pt", "1d", 0.5, 0.5, 0.5], ["Pt", "4i", 0, 0.5, 0.2542], ["Zn", "1b", 0, 0, 0.5]], "relaxed_in": "r²SCAN", "starting_structure": "a calculated one from the Alexandria database"}, "ground_state": {"method": "r²SCAN", "program": "our DFT code", "energy_above_hull_meV_per_atom": 0, "magnetic_order": "none"}, "notes_on_the_results": {"notes": ["Within 1.5 eV of the Fermi level the density of states, per eV and atom and averaged over about 0.1 eV, is highest (1.29) at the lower end of that range. Within 1.5 eV of the Fermi level it is lowest (0.056) at +0.95 eV."]}, "run_times": {"this_property": ["Our DFT code, r²SCAN single point with density of states (8 atoms, 405 k-points, 2,601-point k-mesh for the density of states): 17 s on 16 vCPUs (AMD EPYC)."]}}